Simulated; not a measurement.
{"formula": "GeMoO4", "space_group": "I4_1md", "property": "quasiparticle band gap", "method": {"name": "G₀W₀ from HSE06, without phonons or spin–orbit coupling, but for the values that name the coupling", "program": "VASP 6.6.1", "known_error": "We have no test on such magnets, and in our tests on 15 magnetic insulators of 3d metals, G₀W₀ from HSE06 was within 0.45 eV of the measured gap, mostly an optical one, in five of divalent manganese, and 0.8 to 1.8 eV too wide in the others, but in one more, which r²SCAN leaves nearly without a gap, it was 1.1 eV too narrow."}, "notes": ["The d orbitals of Mo are filled as in the ground state, but neither HSE06 nor G₀W₀ has a U.", "The least direct gap is taken within one spin.", "VASP gives the quasiparticle levels, in the ground state's magnetic order, and our own scripts extrapolate them in k-points and basis and interpolate them between k-points.", "Coordinates of k are in the reciprocal axes of the conventional cell.", "The remaining notes are on the crystal's structure and ground state.", "The gap in r²SCAN+U may be too narrow, but a U on Mo or W can also open a gap in a crystal that is really a metal.", "r²SCAN+U can choose the wrong magnetic order, or give one to a crystal that really has none."], "caution": "Some of these results are doubtful; see the notes after them.", "structure": {"cell": {"a": 6.404, "c": 6.113}, "sites": [["Ge", "4a", 0, 0, 0], ["Mo", "4a", 0, 0, 0.4978], ["O", "8b", 0, 0.304, 0.0169], ["O", "8b", 0, 0.3067, 0.485]], "relaxed_in": "r²SCAN+U (U = 2.7 eV on Mo)", "starting_structure": "a calculated one from the Alexandria database"}, "values": {"band_gap_eV": 0.86, "gap_type": "indirect", "valence_top_at": "zone-boundary point k = (1, 0, 0)", "conduction_bottom_at": "Γ", "least_direct_gap_eV": 1.39, "least_direct_gap_at": "Γ", "numerical_error_eV": 0.12, "band_gap_with_spin_orbit_eV": 0.86, "band_gap_in_HSE06_eV": 0.56, "distance_between_the_two_spins'_valence_tops_eV": 2.4, "distance_between_the_two_spins'_conduction_bottoms_eV": 0.71, "quasiparticle_weight_at_valence_top": 0.74, "quasiparticle_weight_at_conduction_bottom": 0.75}, "ground_state": {"method": "r²SCAN+U", "program": "our DFT code", "energy_above_hull_meV_per_atom": 32, "band_gap_eV": 0.42, "magnetic_order": "ferromagnetic"}, "notes_on_the_results": {"notes": ["Both edges belong to the majority spin.", "The valence top of the majority spin lies 2.40 eV above the other spin's, and the conduction bottom of the majority spin lies 0.71 eV below the other spin's. The two bottoms lie 1.29 eV apart in r²SCAN+U and 0.93 eV apart in HSE06.", "By their charge within the atoms' spheres, the states at the top are 60% Mo d and 25% O p, and those at the bottom 69% Mo d. Those at the other spin's bottom are 53% Mo d and 11% Ge s. In these runs HSE06's own gap is 0.56 eV. The electrons' permittivity ε∞, in the RPA on HSE06's orbitals, is 5.6 on the finest mesh. The quasiparticles' weights Z are 0.74 at the top and 0.75 at the bottom.", "Convergence: meshes of 4, 8 and 27 k-points, with the screening and the empty bands cut off at 100 eV, put the two edge states 0.62 eV apart. Extrapolating the mesh changes that by +0.01 eV, and extrapolating the basis by +0.23 eV. These steps are numerical, and only their sum is G₀W₀'s gap. The basis's effect was found by G₀W₀ from r²SCAN+U on a coarse mesh, with cutoffs of up to 400 eV, and carried to these states by a fit on their orbitals. The gap's numerical error is about ±0.12 eV, mostly from the basis. The error of the conduction bottoms' distance is about ±0.12 eV.", "With spin–orbit coupling and the spins along c, the gap is 0.86 eV and the two spins' conduction bottoms lie 0.70 eV apart. The shifts are those of like states in self-consistent r²SCAN+U, at the edges' k-points and others near them in energy. That run has a U of 4 eV, starts from the collinear filling of the d orbitals, and tries no other.", "The basis's effect was found from orbitals whose gap on the coarse mesh is 1.2 eV, far from HSE06's. In our tests on three fluorides of Cu and Cr with such a difference, that effect was wrong by up to 0.6 eV, in either direction. The numerical error allows only 0.1 eV for this.", "HSE06 can hold up moments and open a false gap in a compound of a 4d or 5d metal that is really a metal, as many ruthenates and molybdates are.", "The remaining notes are on the crystal's structure and ground state.", "The gap depends on the magnetic order: on the k-points of the final runs in r²SCAN+U, an order with opposed spins at +10.7 meV per Mo has a gap about 0.5 eV wider than the given order's."]}, "run_times": {"this_property": ["Our DFT code, r²SCAN+U single point with band energies (12 atoms, 384 k-points, bands at 5 k-points, spin-polarised): 23 s on 4 vCPUs (AMD EPYC)."]}}